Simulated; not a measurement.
{"formula": "Ca2GeO4", "space_group": "P2_1/c", "property": "phonon spectrum", "method": {"name": "harmonic phonons by finite displacements in r²SCAN", "program": "The DFT code for the forces and phonopy 4.13 for the interpolation, with our own scripts for the force constants and sums", "known_error": "In our tests of r²SCAN on insulators without moments, the highest optical frequency at Γ, without any longitudinal shift, was typically 1.3% from the measured one (91 crystals) and the entropy at 298 K 1.2% (62), with nine in ten within about 6 and 4%, but one soft polar mode was 30% too low."}, "notes": ["The force constants are from frozen waves at 8 distinct wavevectors, on a superlattice that is at least 11 Å across.", "The LO–TO splitting is from Born charges and ε∞ found by perturbation theory with r²SCAN.", "The optical frequencies at Γ are without the shift of the longitudinal modes.", "The sums over the modes are given whether or not the crystal survives to each temperature, and leave out anharmonicity and thermal expansion.", "An instability between the calculated wavevectors could be missed, as could a weak one to a uniform strain.", "The Debye temperature is that of a Debye spectrum with the same mean frequency, and can lie far from the usual one, which rests on the sound waves.", "The dispersion's lines are in the reciprocal axes of the conventional cell, and run from Γ up to the wave that doubles the primitive cell. A point with * is interpolated, which is least sure for the lowest branches, and can make a real mode imaginary. At ζ = 0 the longitudinal modes have their shift for that direction.", "Wavevectors q are in the reciprocal axes of the conventional cell.", "The remaining notes are on the crystal's structure and ground state.", "The gap in r²SCAN is typically 20 to 30% too narrow, by our tests."], "structure": {"cell": {"a": 5.653, "b": 6.886, "c": 10.444, "beta": 116.07}, "sites": [["Ca", "4e", 0.0066, -0.0008, 0.2952], ["Ca", "4e", 0.2828, 0.6519, 0.5641], ["Ge", "4e", 0.3587, 0.2162, 0.5821], ["O", "4e", 0.1399, 0.1613, 0.1352], ["O", "4e", 0.2662, 0.5247, 0.0485], ["O", "4e", 0.2921, 0.1564, 0.9224], ["O", "4e", 0.3093, 0.7407, 0.7946]], "relaxed_in": "r²SCAN", "starting_structure": "a guess, made by putting other elements into another crystal's structure, and relaxing or resizing it with learned potentials"}, "values": {"has_imaginary_modes": false, "highest_frequency_cm-1": 869, "optical_frequencies_at_gamma_cm-1": [86, 92, 93, 105, 112, 114, 116, 125, 128, 136, 141, 141, 149, 152, 164, 168, 168, 176, 190, 190, 193, 197, 200, 201, 205, 222, 225, 226, 230, 240, 244, 246, 248, 249, 260, 260, 265, 265, 277, 284, 284, 286, 287, 296, 298, 314, 322, 331, 339, 349, 361, 361, 364, 374, 379, 390, 390, 392, 423, 424, 425, 429, 433, 443, 446, 668, 681, 688, 693, 709, 709, 724, 734, 737, 746, 758, 764, 796, 800, 814, 822], "highest_longitudinal_frequency_at_gamma_cm-1": 869, "frequencies_at_zone_boundary_cm-1": {"q = (0, 0, 1/2)": [47, 47, 57, 57, 104, 104, 115, 115, 124, 124, 130, 130, 135, 135, 147, 147, 158, 158, 168, 168, 169, 169, 184, 184, 193, 193, 199, 199, 223, 223, 228, 228, 245, 245, 253, 253, 261, 261, 267, 267, 279, 279, 285, 285, 290, 290, 299, 299, 320, 320, 338, 338, 353, 353, 374, 374, 380, 380, 397, 397, 413, 413, 424, 424, 440, 440, 459, 459, 675, 675, 695, 695, 716, 716, 734, 734, 750, 750, 772, 772, 798, 798, 820, 820], "q = (1/2, 0, 0)": [56, 73, 79, 88, 97, 108, 109, 109, 121, 127, 129, 132, 138, 138, 150, 153, 159, 159, 161, 173, 176, 177, 179, 185, 193, 195, 199, 208, 212, 212, 222, 228, 232, 241, 250, 256, 256, 259, 266, 271, 272, 276, 285, 289, 294, 295, 298, 301, 305, 315, 316, 329, 348, 355, 355, 361, 390, 399, 399, 409, 418, 421, 422, 429, 434, 454, 465, 466, 670, 683, 693, 699, 721, 723, 735, 736, 740, 752, 758, 780, 804, 808, 809, 819], "q = (0, 1/2, 0)": [60, 60, 79, 79, 101, 101, 112, 112, 128, 128, 138, 138, 141, 141, 147, 147, 173, 173, 174, 174, 188, 188, 201, 201, 206, 206, 210, 210, 219, 219, 236, 236, 246, 246, 251, 251, 254, 254, 263, 263, 269, 269, 282, 282, 288, 288, 303, 303, 320, 320, 325, 325, 350, 350, 361, 361, 376, 376, 401, 401, 404, 404, 417, 417, 440, 440, 457, 457, 672, 672, 694, 694, 709, 709, 729, 729, 747, 747, 760, 760, 804, 804, 853, 853], "q = (1/2, 0, 1/2)": [63, 63, 74, 74, 88, 88, 117, 117, 130, 130, 134, 134, 138, 138, 155, 155, 163, 163, 168, 168, 180, 180, 182, 182, 196, 196, 208, 208, 209, 209, 225, 225, 233, 233, 246, 246, 262, 262, 266, 266, 270, 270, 280, 280, 294, 294, 297, 297, 314, 314, 333, 333, 338, 338, 380, 380, 387, 387, 403, 403, 420, 420, 426, 426, 446, 446, 460, 460, 677, 677, 696, 696, 721, 721, 738, 738, 743, 743, 772, 772, 806, 806, 813, 813], "q = (0, 1/2, 1/2)": [82, 82, 91, 91, 99, 99, 107, 107, 120, 120, 137, 137, 144, 144, 162, 162, 170, 170, 174, 174, 175, 175, 188, 188, 204, 204, 210, 210, 221, 221, 233, 233, 246, 246, 248, 248, 264, 264, 265, 265, 268, 268, 280, 280, 292, 292, 301, 301, 318, 318, 327, 327, 351, 351, 364, 364, 381, 381, 391, 391, 407, 407, 412, 412, 447, 447, 455, 455, 674, 674, 695, 695, 713, 713, 724, 724, 750, 750, 760, 760, 804, 804, 849, 849], "q = (1/2, 1/2, 0)": [88, 88, 97, 97, 110, 110, 122, 122, 134, 134, 137, 137, 145, 145, 155, 155, 159, 159, 167, 167, 177, 177, 183, 183, 204, 204, 207, 207, 211, 211, 222, 222, 237, 237, 250, 250, 258, 258, 266, 266, 269, 269, 288, 288, 296, 296, 305, 305, 314, 314, 335, 335, 345, 345, 365, 365, 380, 380, 386, 386, 412, 412, 428, 428, 435, 435, 461, 461, 676, 676, 695, 695, 724, 724, 737, 737, 740, 740, 764, 764, 819, 819, 822, 822], "q = (1/2, 1/2, 1/2)": [91, 91, 100, 100, 113, 113, 118, 118, 126, 126, 142, 142, 143, 143, 151, 151, 158, 158, 172, 172, 180, 180, 188, 188, 200, 200, 211, 211, 212, 212, 224, 224, 236, 236, 241, 241, 254, 254, 262, 262, 273, 273, 290, 290, 295, 295, 312, 312, 317, 317, 334, 334, 345, 345, 370, 370, 374, 374, 382, 382, 418, 418, 426, 426, 436, 436, 458, 458, 678, 678, 692, 692, 726, 726, 731, 731, 754, 754, 755, 755, 820, 820, 821, 821]}, "dispersion_cm-1": {"(ζ, 0, 0)": {"ζ = 0": [0, 0, 0, 86, 92, 93, 105, 112, 114, 125, 128, 128, 136, 141, 141, 149, 152, 168, 168, 170, 176, 190, 190, 193, 200, 201, 204, 205, 222, 227, 227, 230, 244, 245, 248, 249, 249, 260, 265, 265, 272, 277, 284, 285, 286, 296, 298, 306, 314, 328, 331, 339, 349, 361, 361, 372, 374, 379, 390, 392, 423, 424, 425, 429, 433, 443, 446, 471, 668, 681, 689, 693, 709, 724, 734, 734, 746, 758, 764, 785, 796, 800, 814, 832], "ζ = 1/4*": [46, 53, 79, 81, 92, 107, 108, 114, 121, 122, 132, 135, 136, 140, 146, 151, 153, 158, 168, 173, 177, 177, 185, 191, 192, 198, 201, 212, 213, 216, 216, 225, 232, 242, 251, 251, 258, 260, 262, 264, 276, 277, 281, 291, 292, 295, 302, 303, 320, 320, 326, 328, 350, 353, 355, 360, 387, 390, 396, 403, 418, 426, 426, 432, 439, 440, 451, 471, 669, 682, 691, 701, 715, 715, 736, 738, 743, 756, 758, 782, 801, 801, 812, 827], "ζ = 1/2": [56, 73, 79, 88, 97, 108, 109, 109, 121, 127, 129, 132, 138, 138, 150, 153, 159, 159, 161, 173, 176, 177, 179, 185, 193, 195, 199, 208, 212, 212, 222, 228, 232, 241, 250, 256, 256, 259, 266, 271, 272, 276, 285, 289, 294, 295, 298, 301, 305, 315, 316, 329, 348, 355, 355, 361, 390, 399, 399, 409, 418, 421, 422, 429, 434, 454, 465, 466, 670, 683, 693, 699, 721, 723, 735, 736, 740, 752, 758, 780, 804, 808, 809, 819]}, "(0, ζ, 0)": {"ζ = 0": [0, 0, 0, 89, 92, 93, 112, 113, 114, 116, 128, 133, 136, 141, 141, 149, 152, 164, 168, 168, 180, 190, 190, 193, 197, 200, 205, 205, 222, 225, 227, 232, 240, 245, 248, 249, 257, 260, 260, 265, 277, 284, 284, 286, 287, 296, 298, 312, 314, 322, 331, 345, 349, 361, 364, 374, 379, 380, 390, 392, 423, 424, 425, 429, 433, 438, 446, 460, 668, 681, 688, 693, 709, 709, 724, 737, 746, 757, 760, 764, 796, 800, 822, 869], "ζ = 1/4*": [35, 43, 83, 85, 95, 100, 107, 115, 115, 124, 126, 129, 140, 140, 146, 153, 153, 168, 170, 172, 187, 190, 192, 199, 201, 206, 209, 210, 218, 227, 229, 232, 233, 242, 244, 246, 256, 259, 263, 269, 276, 279, 286, 289, 294, 294, 299, 300, 315, 316, 330, 340, 345, 351, 365, 368, 382, 385, 393, 393, 410, 413, 421, 425, 439, 441, 446, 462, 669, 677, 692, 694, 709, 709, 722, 742, 742, 753, 760, 762, 800, 802, 834, 866], "ζ = 1/2": [60, 60, 79, 79, 101, 101, 112, 112, 128, 128, 138, 138, 141, 141, 147, 147, 173, 173, 174, 174, 188, 188, 201, 201, 206, 206, 210, 210, 219, 219, 236, 236, 246, 246, 251, 251, 254, 254, 263, 263, 269, 269, 282, 282, 288, 288, 303, 303, 320, 320, 325, 325, 350, 350, 361, 361, 376, 376, 401, 401, 404, 404, 417, 417, 440, 440, 457, 457, 672, 672, 694, 694, 709, 709, 729, 729, 747, 747, 760, 760, 804, 804, 853, 853]}, "(0, 0, ζ)": {"ζ = 0": [0, 0, 0, 86, 93, 93, 105, 112, 114, 116, 125, 128, 136, 141, 141, 149, 152, 168, 168, 170, 176, 190, 190, 195, 200, 201, 205, 221, 222, 226, 227, 230, 240, 244, 245, 248, 249, 260, 265, 265, 277, 278, 284, 284, 286, 296, 298, 299, 314, 322, 331, 339, 361, 361, 362, 374, 379, 383, 390, 392, 423, 424, 424, 429, 433, 443, 446, 461, 668, 681, 693, 698, 709, 724, 734, 734, 746, 758, 764, 777, 796, 800, 814, 825], "ζ = 1/4*": [24, 30, 58, 70, 81, 104, 112, 112, 119, 122, 127, 131, 138, 143, 143, 151, 151, 161, 165, 169, 178, 180, 187, 192, 194, 197, 199, 208, 223, 225, 225, 230, 241, 246, 250, 252, 257, 261, 262, 266, 277, 281, 284, 287, 288, 290, 298, 300, 313, 328, 328, 341, 353, 359, 369, 375, 379, 381, 392, 398, 414, 424, 424, 425, 435, 442, 452, 461, 670, 679, 694, 697, 711, 721, 734, 734, 747, 755, 767, 776, 797, 799, 816, 824], "ζ = 1/2": [47, 47, 57, 57, 104, 104, 115, 115, 124, 124, 130, 130, 135, 135, 147, 147, 158, 158, 168, 168, 169, 169, 184, 184, 193, 193, 199, 199, 223, 223, 228, 228, 245, 245, 253, 253, 261, 261, 267, 267, 279, 279, 285, 285, 290, 290, 299, 299, 320, 320, 338, 338, 353, 353, 374, 374, 380, 380, 397, 397, 413, 413, 424, 424, 440, 440, 459, 459, 675, 675, 695, 695, 716, 716, 734, 734, 750, 750, 772, 772, 798, 798, 820, 820]}}, "density_of_states": {"bin_width_cm-1": 50, "percent_of_modes": [0, 5, 12, 13, 11, 13, 8, 7, 8, 2, 0, 0, 0, 5, 6, 4, 4, 0]}, "mean_frequency_cm-1": 345, "mean_frequency_by_element_cm-1": {"Ca": 214, "Ge": 302, "O": 421}, "debye_temperature_of_the_mean_frequency_K": 661, "widest_gap_cm-1": 196, "branch_groups": [{"branches": 68, "range_cm-1": [0, 472], "kinetic_energy_percent": {"O": 50, "Ca": 35, "Ge": 15}}, {"branches": 12, "range_cm-1": [668, 786], "kinetic_energy_percent": {"O": 86, "Ge": 14}}, {"branches": 4, "range_cm-1": [796, 869], "kinetic_energy_percent": {"O": 89, "Ge": 10}}], "zero_point_energy_meV_per_atom": 64.1, "vibrational_free_energy_meV_per_atom": {"50 K": 64, "100 K": 62, "200 K": 53, "298 K": 35, "600 K": -55, "1000 K": -230}, "vibrational_entropy_J_per_K_mol_atoms": {"50 K": 1.1, "100 K": 4.9, "200 K": 13.5, "298 K": 20.6, "600 K": 35.7, "1000 K": 47.8}, "isochoric_heat_capacity_J_per_K_mol_atoms": {"50 K": 2.9, "100 K": 8.7, "200 K": 15.9, "298 K": 19.4, "600 K": 23.2, "1000 K": 24.3}, "isochoric_specific_heat_at_298_K_J_per_g_K": 0.627, "mean_on_site_force_constant_N_per_m": {"Ca": 126, "Ge": 603, "O": 217}, "rms_displacement_along_one_axis_at_298_K_Å": {"Ca": 0.088, "Ge": 0.069, "O": 0.099}, "rms_displacement_along_one_axis_at_0_K_Å": {"Ca": 0.049, "Ge": 0.036, "O": 0.061}, "rms_displacement_by_axis_at_298_K_Å": {"Ca": {"a": 0.092, "b": 0.084, "c": 0.09}, "Ge": {"a": 0.07, "b": 0.065, "c": 0.075}, "O": {"a": 0.099, "b": 0.098, "c": 0.104}}}, "ground_state": {"method": "r²SCAN", "program": "dft", "energy_above_hull_meV_per_atom": 42, "magnetic_order": "none"}, "notes_on_the_results": {"notes": ["The zone's boundary is listed only where a wave doubles the cell. The softest mode there has 36% of its kinetic energy on Ca, 33% on O and 31% on Ge, and moves the atoms mostly along a. O moves furthest.", "The remaining notes are on the crystal's structure and ground state.", "The crystal lies 42 meV per atom above another structure of this formula, a measured one (COD 2104154) in space group Pnma."]}, "run_times": {"this_property": ["r²SCAN single point (28 atoms, 32 k-points): 63 s on 4 vCPUs (Intel Xeon).", "r²SCAN single point, 189 runs: from 5 s (28 atoms, 32 k-points) to 62 s (56 atoms, 16 k-points) on 16 vCPUs, summing to 48 min.", "r²SCAN DFPT permittivity and Born charges with their ground state (28 atoms, 30 k-points, further k-points of its own for the field's response): 22 s on 16 vCPUs (AMD EPYC).", "phonopy, phonon spectrum and thermal properties from given force constants (28 atoms): 8 s on 4 vCPUs (AMD EPYC).", "phonopy, phonon density of states from given force constants (28 atoms): 3 s on 4 vCPUs (AMD EPYC).", "phonopy, phonon dispersion from given force constants (28 atoms): 2 s on 4 vCPUs (AMD EPYC).", "Together these used 13 vCPU-hours."]}}